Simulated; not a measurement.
{"formula": "AgZnPO4", "space_group": "P2_1/c", "property": "Seebeck coefficient against doping and temperature", "of": {"carriers": "electrons"}, "method": {"name": "Boltzmann equation at a constant relaxation time, on HSE06's bands with spin–orbit coupling, as our own script fitted them to its levels and r²SCAN's", "program": "The DFT code and BoltzTraP2 26.3.1", "known_error": "In our only tests with gaps over 1 eV in r²SCAN, on three oxides and TiCoSb, whose gaps reach 2.2 eV, it fell short of all 14 measured coefficients, typically by a third. Our checks add no k-points between the lines that a note describes, so a value can occasionally be off by several times what they show, above all where many bands cross near an edge, as in a supercell."}, "notes": ["Each mass is that of one parabolic band with as many electrons and the same conductivity or Seebeck coefficient.", "The values without an axis are for grains of all orientations side by side. In so low a symmetry the axes are the conductivity's principal ones, which are found anew at each doping and temperature.", "While one sign of carrier conducts, the coefficient depends on how the relaxation time changes with energy, and not on its length. The second set of values has scattering in proportion to the density of states, which in doped crystals missed measurements by more, nearly always falling short, and sometimes had the wrong sign.", "The highest power factor is sought among the dopings of 10¹⁷ to 10²¹ per cm³ that give the coefficient the carriers' own sign, and leave the Fermi level within 0.5 eV of the gap.", "Doping only moves the Fermi level in the static crystal's bands, which is crude at 10²¹ per cm³. Phonon drag and polarons are left out, and whether the crystal can be so doped or so heated isn't calculated.", "The remaining notes are on the crystal's structure and ground state.", "r²SCAN puts Cu's and Ag's filled d levels too high, so such a compound's gap is typically 0.8 to 1.5 eV too narrow, and can close."], "structure": {"cell": {"a": 5.119, "b": 10.447, "c": 8.871, "beta": 124.08}, "sites": [["Ag", "4e", 0.1705, 0.1058, 0.4843], ["Zn", "4e", 0.3429, 0.6579, 0.5262], ["P", "4e", 0.3853, 0.1059, 0.2066], ["O", "4e", 0.0709, 0.1221, 0.1905], ["O", "4e", 0.3509, 0.671, 0.1155], ["O", "4e", 0.351, 0.1645, 0.0377], ["O", "4e", 0.4771, 0.5371, 0.7237]], "relaxed_in": "r²SCAN", "starting_structure": "a measured one from the Crystallography Open Database"}, "values": {"net_doping_per_cm3": [1e+18, 1e+19, 1e+20, 1e+21], "seebeck_coefficient_microvolt_per_K": {"300 K": [-402, -211, -67, null], "600 K": [-492, -296, -123, null], "900 K": [-546, -349, -165, null]}, "seebeck_coefficient_with_scattering_by_density_of_states_microvolt_per_K": {"300 K": [-357, -170, -43, null], "600 K": [-444, -250, -86, null], "900 K": [-496, -300, -122, null]}, "seebeck_coefficient_by_axis_microvolt_per_K": {"best conducting": {"300 K": [-402, -211, -67, null], "600 K": [-492, -296, -123, null], "900 K": [-545, -348, -165, null]}, "second": {"300 K": [-402, -211, -68, null], "600 K": [-492, -297, -124, null], "900 K": [-546, -350, -166, null]}, "third": {"300 K": [null, null, -67, null], "600 K": [-492, -296, -123, null], "900 K": [-546, -349, -165, null]}}, "conductivity_over_relaxation_time_1e18_per_ohm_m_s": {"300 K": [0.057, 0.56, 5.4, null], "600 K": [0.055, 0.55, 5.3, null], "900 K": [0.053, 0.53, 5.2, null]}, "conductivity_over_relaxation_time_by_axis_1e18_per_ohm_m_s": {"best conducting": {"300 K": [0.062, 0.62, 5.9, null], "600 K": [0.06, 0.6, 5.8, null], "900 K": [0.058, 0.58, 5.6, null]}, "second": {"300 K": [0.057, 0.57, 5.4, null], "600 K": [0.055, 0.55, 5.3, null], "900 K": [0.054, 0.54, 5.2, null]}, "third": {"300 K": [null, null, 4.9, null], "600 K": [0.05, 0.49, 4.8, null], "900 K": [0.048, 0.48, 4.7, null]}}, "fermi_level_above_the_conduction_band_bottom_eV": {"300 K": [-0.06, 0.01, 0.15, null], "600 K": [-0.17, -0.04, 0.14, null], "900 K": [-0.3, -0.12, 0.11, null]}, "conductivity_mass_in_electron_masses": {"300 K": [0.5, 0.5, 0.52, null], "600 K": [0.51, 0.51, 0.53, null], "900 K": [0.53, 0.53, 0.54, null]}, "seebeck_mass_in_electron_masses": {"300 K": [0.49, 0.49, 0.5, null], "600 K": [0.49, 0.49, 0.5, null], "900 K": [0.5, 0.5, 0.51, null]}, "highest_power_factor_over_relaxation_time_1e10_W_per_m_K2_s": {"300 K": 2.9, "600 K": 8.1, "900 K": 15}, "doping_at_that_power_factor_per_cm3": {"300 K": 3e+19, "600 K": 9e+19, "900 K": 2e+20}, "seebeck_coefficient_at_that_power_factor_microvolt_per_K": {"300 K": -133, "600 K": -133, "900 K": -134}, "gap_of_these_bands_eV": 3.57}, "ground_state": {"method": "r²SCAN", "program": "dft", "energy_above_hull_meV_per_atom": 0, "magnetic_order": "none"}, "notes_on_the_results": {"notes": ["The bands are r²SCAN's, corrected by a fit to HSE06's own levels at 37 k-points. Near the edges the fit misses a point that is left out of it by about 3 meV, on average.", "The bands have a gap of 3.57 eV.", "Within 0.3 eV of their bottom, the conduction bands have minima at Γ (one valley).", "The sums count the calculated bands' states within 1.2 eV of the band edges, with BoltzTraP2's limit on the Fermi function's argument (fd._FD_XMAX) set to 60. For the second set, our script finds the mean squared velocity at each energy in bins of 0.005 meV, on up to eight randomly shifted k-meshes.", "BoltzTraP2 interpolated the bands from 606 k-points that symmetry leaves distinct, and misses further points near the edges by about 1 meV. The crystal's lattice planes lie up to 10.4 Å apart, so each k-point near a band edge was put on a line of 12 across the zone, at right angles to those planes. As a check, the sums were repeated with lines of half as many, and with a Fourier series that is smoother from one line to the next, each time with other random shifts. That changes the given tables of Seebeck coefficients and conductivities by 5% or less, with a coefficient's size taken as at least 86 μV/K and at most 500. Any that it changes by over 5%, or doesn't give, is null, as is an axis's coefficient wherever its conductivity is. So is any mass or power factor that rests on one, or itself changes by over 10%, or whose best doping isn't settled.", "A Seebeck coefficient is also null where the Fermi level would lie over 0.5 eV beyond the gap, which wasn't calculated.", "The remaining notes are on the crystal's structure and ground state.", "An estimate puts this formula's other structure higher. It rests on a stored DFT result in the DFT code's r²SCAN+rVV10, shifted by a fit to the scale of the DFT code's r²SCAN. Only the shift depends on a structure that a learned potential relaxed."]}, "run_times": {"this_property": ["r²SCAN+SOC single point with band energies, 7 runs (28 atoms, 36 k-points): from 30 s (bands at 7 k-points) to 61 s (bands at 48 k-points) on 16 vCPUs (AMD EPYC), summing to 5.5 min.", "Gaussian-process model of a hybrid's correction to the bands, 3 runs: 1 to 2 s each on 4 vCPUs (AMD EPYC), summing to 5 s.", "HSE06+SOC single point with band energies, 5 runs (28 atoms, 12 k-points, bands at 6 k-points, light settings): 97 s to 2.1 min each on 32 vCPUs (AMD EPYC), summing to 8.9 min.", "r²SCAN+SOC single point with band energies, 6 runs (28 atoms, 36 k-points, bands at 69 k-points): 85 s to 2.2 min each on 16 vCPUs (Intel Xeon), summing to 10 min.", "BoltzTraP2, band interpolation and Boltzmann transport, 3 runs (28 atoms, 14 bands): from 17 s to 22 s (both of those: 606 irreducible k-points) on 4 vCPUs (Intel Xeon), summing to 57 s.", "BoltzTraP2, band interpolation and search for valleys (28 atoms, 14 bands, 198 irreducible k-points): 3 s on 4 vCPUs (Intel Xeon).", "Together these used 9.1 vCPU-hours."]}}